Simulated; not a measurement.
{"formula": "CaSiO3", "space_group": "P2_1/c", "property": "lattice thermal conductivity", "of": {"temperature_K": 600}, "method": {"name": "the phonons' Boltzmann equation with three-phonon, four-phonon and isotope scattering, and wave-like tunnelling between branches, on forces from r²SCAN", "program": "The DFT code, phono3py 4.13 and FourPhonon 1.3, with our own scripts for the force constants", "known_error": "In our test of r²SCAN near 300 K on 7 crystals with such strongly damped phonons, it was typically a factor of 1.4 from the measured value, and mostly too low."}, "notes": ["The conductivity is a mean over directions, for the perfect lattice as it is at 0 K, whether or not that survives to this temperature.", "The force constants were fitted to the forces in 70 randomly displaced supercells, with Born charges found by perturbation theory with r²SCAN.", "The strongest bonds set the cubic forces' share, which says little of a loosely held atom.", "The carriers' medians are weighted by the heat that each mode carries, and that of the free path needn't be the product of the other two. These medians follow whichever modes still carry the heat, so more scattering can raise them.", "Branches are counted from the lowest at each wavevector.", "The phonons' mesh has 75 wavevectors, and a listed mode's share of the heat is that of all its equivalent wavevectors together. The modes nearest Γ also stand for the longer waves that the mesh misses, so their shares, and those of the lowest frequencies, depend on the mesh.", "Tunnelling between branches is in the conductivity, and is left out of the shares of the heat and of the medians.", "An element's sites are numbered in the order in which the structure lists them.", "Wavevectors q are in the reciprocal axes of the conventional cell.", "The remaining notes are on the crystal's structure and ground state.", "The gap in r²SCAN is typically 20 to 30% too narrow, by our tests."], "caution": "Some of these results are doubtful; see the notes after them.", "structure": {"cell": {"a": 7.075, "b": 7.32, "c": 15.417, "beta": 95.51}, "sites": [["Ca", "4e", 0.0289, 0.1246, 0.2527], ["Ca", "4e", 0.2601, 0.6266, 0.5998], ["Ca", "4e", 0.2632, 0.1218, 0.602], ["Si", "4e", 0.2306, 0.1584, 0.9075], ["Si", "4e", 0.2306, 0.5924, 0.9076], ["Si", "4e", 0.4434, 0.6238, 0.3015], ["O", "4e", 0.0346, 0.6392, 0.8494], ["O", "4e", 0.0358, 0.1124, 0.8479], ["O", "4e", 0.2337, 0.1223, 0.0092], ["O", "4e", 0.2369, 0.6278, 0.0099], ["O", "4e", 0.2725, 0.1242, 0.39], ["O", "4e", 0.2997, 0.6238, 0.2144], ["O", "4e", 0.3299, 0.1253, 0.201], ["O", "4e", 0.4063, 0.6967, 0.8644], ["O", "4e", 0.4076, 0.0556, 0.8642]], "relaxed_in": "r²SCAN", "starting_structure": "a measured one from the Crystallography Open Database"}, "values": {"conductivity_W_per_m_K": 2.7, "conductivity_by_axis_W_per_m_K": {"a": 2.3, "b": 3.6, "c": 2.1}, "principal_conductivities_W_per_m_K": [2.0, 2.5, 3.6], "isotopically_pure_conductivity_W_per_m_K": 2.7, "conductivity_in_100_nm_grains_W_per_m_K": 2.3, "conductivity_by_axis_within_one_100_nm_grain_W_per_m_K": {"a": 2.0, "b": 3.1, "c": 1.8}, "frequency_below_which_heat_is_carried_in_100_nm_grains_cm-1": {"50%": 74, "90%": 434}, "percent_of_heat_by_the_lowest_three_branches_in_100_nm_grains": 54, "lattice_thermal_diffusivity_mm2_per_s": 0.98, "isochoric_heat_capacity_MJ_per_m3_K": 2.75, "heat_carriers": {"median_free_path_nm": 16, "median_speed_km_per_s": 3.8, "median_lifetime_ps": 4.0, "percent_of_heat_capacity_that_carries_half_the_heat": 0.4}, "frequency_below_which_heat_is_carried_cm-1": {"50%": 68, "90%": 300}, "percent_of_heat_by_frequency_cm-1": {"0 to 100": 77, "100 to 200": 10, "200 to 300": 3, "300 to 400": 1, "400 to 500": 3, "500 to 600": 2, "over 600": 4}, "percent_of_heat_by_branch": {"1": 32, "2": 21, "3": 8, "4": 12, "5": 3, "6": 1, "7 to 180": 23}, "modes_that_carry_the_most_heat": [{"branch": 1, "at": "q = (0, 1/5, 0)", "equivalent_wavevectors": 2, "frequency_cm-1": 37, "speed_km_per_s": 4.0, "lifetime_ps": 25, "percent_of_heat": 6.7}, {"branch": 1, "at": "q = (0, 1/5, 1/3)", "equivalent_wavevectors": 4, "frequency_cm-1": 42, "speed_km_per_s": 3.6, "lifetime_ps": 14, "percent_of_heat": 4.8}, {"branch": 2, "at": "q = (0, 1/5, 1/3)", "equivalent_wavevectors": 4, "frequency_cm-1": 51, "speed_km_per_s": 4.0, "lifetime_ps": 11, "percent_of_heat": 4.7}, {"branch": 2, "at": "q = (1/5, 0, 0)", "equivalent_wavevectors": 2, "frequency_cm-1": 37, "speed_km_per_s": 3.9, "lifetime_ps": 16, "percent_of_heat": 4.0}, {"branch": 1, "at": "q = (1/5, 0, 0)", "equivalent_wavevectors": 2, "frequency_cm-1": 32, "speed_km_per_s": 4.0, "lifetime_ps": 15, "percent_of_heat": 4.0}, {"branch": 4, "at": "q = (0, 0, 1/3)", "equivalent_wavevectors": 2, "frequency_cm-1": 54, "speed_km_per_s": 7.2, "lifetime_ps": 5.1, "percent_of_heat": 3.3}, {"branch": 4, "at": "q = (0, 1/5, 0)", "equivalent_wavevectors": 2, "frequency_cm-1": 74, "speed_km_per_s": 7.1, "lifetime_ps": 4.0, "percent_of_heat": 3.3}, {"branch": 3, "at": "q = (1/5, 0, 0)", "equivalent_wavevectors": 2, "frequency_cm-1": 74, "speed_km_per_s": 7.0, "lifetime_ps": 3.5, "percent_of_heat": 2.9}], "heat_capacity_weighted_anharmonic_linewidth_percent_of_frequency": 4.2, "cubic_forces_at_classical_thermal_displacements_percent_of_harmonic": 20, "four_phonon_percent_of_heat_carrying_phonons_scattering": 14, "tunnelling_percent_of_conductivity": 36}, "ground_state": {"method": "r²SCAN", "program": "dft", "energy_above_hull_meV_per_atom": 0, "magnetic_order": "none"}, "notes_on_the_results": {"notes": ["The direction of the lowest principal value lies 33° from c.", "The conductivity would be 13% higher without four-phonon scattering, and unchanged in the relaxation-time approximation.", "Our own correction for the longest sound waves, which phono3py's mesh samples poorly, gives 14% of the conductivity.", "The grains' walls are taken to scatter every phonon. The conductivity in grains includes 0.97 W/(m K) of tunnelling, which was calculated again with the walls' scattering added to the modes' widths. The values by axis within one grain include tunnelling.", "Tunnelling isn't calculated again for the mean values without four-phonon scattering and with one isotope of each element, but is held at 0.97 W/(m K).", "By the fitted force constants, the lowest optical mode at Γ is 53 cm⁻¹, moving the atoms mostly along a, with 42% of its kinetic energy on Ca (15% on Ca2 and 15% on Ca3), 37% on O and 20% on Si; and the lowest mode of the waves that double the cell, at q = (0, 0, 1/2), is 32 cm⁻¹, moving the atoms mostly along a, with 40% of its kinetic energy on O, 36% on Ca (12% on Ca1 and 12% on Ca2) and 24% on Si. Under 40 cm⁻¹ the fit can be off by tens of cm⁻¹, and can hide a weak instability. A mode can be low because its atoms are heavy, so these shares needn't show which atom is held most loosely.", "At 600 K its phonons are strongly damped. Heat then also shifts their frequencies, which is left out, and can change the value by a third or more.", "A separate calculation of its harmonic spectrum, by frozen waves, found no imaginary mode at its own wavevectors."]}, "run_times": {"this_property": ["Drawing of randomly displaced supercells: 10 s on 4 vCPUs (AMD EPYC).", "r²SCAN single point, 52 runs: from 17 s (180 atoms, 2 k-points) to 2.3 min (300 atoms, 4 k-points) on 16 vCPUs, summing to 41 min.", "r²SCAN single point, 19 runs: from 48 s (180 atoms, 2 k-points) to 3.9 min (300 atoms, 2 k-points) on 4 vCPUs, summing to 33 min.", "r²SCAN single point, 3 runs: from 3 s (180 atoms, 2 k-points) to 3 s (240 atoms, 2 k-points) on one H100 GPU, summing to 9 s.", "r²SCAN DFPT permittivity and Born charges with their ground state (60 atoms, 18 k-points, further k-points of its own for the field's response): 50 s on 16 vCPUs (AMD EPYC).", "phono3py and FourPhonon, phonon Boltzmann transport with three-phonon scattering and randomly sampled four-phonon processes, after a fit of force constants to given forces (60 atoms, 75 three-phonon q-points): 29 min on 32 vCPUs (AMD EPYC).", "Together these used 29 vCPU-hours and 9 s of an H100."]}}